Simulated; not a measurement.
{"material": "amorphous Zn₀.₉Ti₀.₁O₁.₁ on monolayer MoS₂", "family": "amorphous insulators on monolayer channels", "design": {"channel": "MoS2", "host": "Zn", "guest": "Ti", "share": 0.1, "nitrogen": 0}, "what": "one periodic stack of amorphous Zn₀.₉Ti₀.₁O₁.₁ and monolayer MoS₂, with two interfaces", "formula": "Mo12Ti7Zn63H8O81S24", "method": "A stack is periodic, with one perfect trigonal prismatic sheet of 12 formula units between the two faces of a film of the insulator. The film was melted and quenched alone by the learned potential PET-MAD, with every mass set to 25 u, and four hydrogens on each face, which extra anions balance (two H₂O in an oxide). Restraints kept it within 21 Å, the anions apart, and each hydrogen on an anion near its face. That potential, with D3's dispersion, laid the sheet on the film and set the stack's height. Then r²SCAN+rVV10 relaxed its atoms for up to about eight steps at Γ, and r²SCAN at one other k-point lined up the sheet and the film's middle by the potentials at their atoms. The insulator's edges are medians over 6 cells of the glass alone, which PET-MAD quenched and r²SCAN relaxed. They are from PBE0 with 1/ε∞ of exact exchange, in one snapshot of PET-MAD's zero-point and 300 K vibrations. The sheet is cut from the 2H crystal, as r²SCAN+rVV10 relaxes that. Its edges are the free sheet's in HSE06, each moved as spin–orbit coupling moves r²SCAN's. The code is our DFT code, but for the crystal, the spin–orbit shifts and the glass's ε∞, which are VASP's.", "check_against_measurements": {"summary": "This method failed its check, against 20 barriers for holes by photoemission on MoS₂ and WS₂ of one or more layers. A change of insulator was 1.31 eV off (root mean square), where 0.5 was allowed and predicting no change gives 1.28. The values were 1.0 eV off, and the worst, one each of TiO₂ and ZnO, 2.5 eV. Three changes of channel on silica were 0.95 eV off, against 0.57. Six conduction edges by internal photoemission were from 0.4 eV too low to 1.4 eV too high. These figures are from before hydrogen was tethered to the anions in the melt. The channel's gap, which the barrier for electrons subtracts, is unchecked, as are the density, the permittivity and the bonds.", "properties": {}}, "caveats": ["The barriers rest on the dipoles of the film's faces, which the potential and the assumed amount of hydrogen set, and the standard errors leave that out. The potential feels no long-range field, and nothing keeps a film unpolarised. So a stack's barriers are for the film's middle, between faces whose own can differ by 2 eV. An insulator that is grown on a sheet may meet it quite differently, and its screening of the sheet's gap isn't included.", "A stack has a gap if r²SCAN gives it over 0.3 eV at its one k-point. The others are averaged in, and the mean is unsound if they are the majority.", "By our own rule, a cell is partly crystallised if its cations' strongest Bragg peak is over half a perfect crystal's. Glassy ones have 0.15 to 0.4 of it, and some lie between.", "The hybrid's gaps of these glasses can miss those of real films by about 2 eV either way. Silica's is 9.9 eV against a measured 8.9 (Afanas'ev and Stesmans, 2000).", "The quick quench leaves defects in some films, such as molecules of water, or silicon with under four anions."], "against_photoemission": "This very pair wasn't compared. In the check's ZnO on multilayer MoS₂, the barrier for holes is 2.50 eV below one group's measured value. This design may miss by another amount.", "this_stack": {"electron_barrier_ev": 0.886, "hole_barrier_ev": 0.406, "r2scan_gap_at_one_k_point_ev": 1.432}, "mean_of_all_stacks": {"electron_barrier_ev": 0.715, "hole_barrier_ev": 0.578, "percent_with_a_gap": 100.0}, "partly_crystallised": false, "strongest_bragg_peak_of_the_cations": 0.252, "closest_pair_across_without_hydrogen": {"atoms": "S–O", "angstrom": 2.86}, "hydrogens_on_no_anion": 0, "oxygens_with_two_or_more_hydrogens": 0, "quench_ps": 15.9, "structure_from_learned_potential": {"lattice_angstrom": [[11.0, 0.0, 0.0], [-5.5, 9.526, 0.0], [0.0, 0.0, 26.033]], "sites_fractional": [["Mo", 0.1445, 0.6416, 0.0566], ["S", 0.8167, 0.3093, 0.9982], ["S", 0.8116, 0.3071, 0.1175], ["Mo", 0.31, 0.9716, 0.0567], ["S", 0.9772, 0.641, 0.9975], ["S", 0.9787, 0.64, 0.1176], ["Mo", 0.1448, 0.1413, 0.0583], ["S", 0.8121, 0.8077, 0.9976], ["S", 0.8093, 0.8065, 0.1173], ["Mo", 0.312, 0.4741, 0.0566], ["S", 0.9793, 0.1417, 0.9982], ["S", 0.9786, 0.1414, 0.1179], ["Mo", 0.4787, 0.8075, 0.056], ["S", 0.1438, 0.4739, 0.9975], ["S", 0.147, 0.4773, 0.1165], ["Mo", 0.4793, 0.3089, 0.0563], ["S", 0.1396, 0.9709, 0.0003], ["S", 0.1452, 0.9734, 0.1175], ["Mo", 0.6456, 0.6408, 0.0566], ["S", 0.3103, 0.3045, 0.9974], ["S", 0.3145, 0.3093, 0.1168], ["Mo", 0.8125, 0.974, 0.0574], ["S", 0.4792, 0.6406, 0.9963], ["S", 0.4786, 0.6406, 0.1158], ["Mo", 0.6485, 0.1415, 0.0564], ["S", 0.3109, 0.8073, 0.9962], ["S", 0.3113, 0.8074, 0.1157], ["Mo", 0.8123, 0.4739, 0.0575], ["S", 0.4787, 0.1397, 0.9975], ["S", 0.4788, 0.1408, 0.1149], ["Mo", 0.975, 0.8046, 0.0583], ["S", 0.6468, 0.4746, 0.9969], ["S", 0.6442, 0.4741, 0.1166], ["Mo", 0.9796, 0.3082, 0.0581], ["S", 0.648, 0.9749, 0.9967], ["S", 0.6456, 0.9747, 0.1161], ["Zn", 0.5933, 0.0168, 0.475], ["O", 0.0028, 0.3075, 0.8131], ["O", 0.5246, 0.8173, 0.4916], ["Ti", 0.2229, 0.7387, 0.6323], ["O", 0.357, 0.9404, 0.2973], ["O", 0.4193, 0.6846, 0.2985], ["Zn", 0.1733, 0.8013, 0.3105], ["Zn", 0.6493, 0.1442, 0.3585], ["O", 0.0945, 0.1578, 0.5119], ["Zn", 0.3713, 0.2078, 0.3719], ["Zn", 0.3083, 0.6215, 0.2303], ["O", 0.8914, 0.8874, 0.5437], ["O", 0.6347, 0.2108, 0.5978], ["Zn", 0.2593, 0.5752, 0.3461], ["Zn", 0.9764, 0.5174, 0.2867], ["Ti", 0.7784, 0.7573, 0.8469], ["O", 0.2916, 0.1984, 0.2961], ["Zn", 0.2575, 0.8325, 0.5025], ["O", 0.829, 0.6349, 0.8747], ["O", 0.9884, 0.4936, 0.4772], ["Zn", 0.2798, 0.25, 0.885], ["O", 0.1365, 0.3841, 0.3201], ["Zn", 0.8766, 0.0938, 0.8159], ["O", 0.3166, 0.5409, 0.7902], ["O", 0.4238, 0.8773, 0.6129], ["O", 0.4314, 0.0208, 0.5096], ["Zn", 0.6163, 0.6883, 0.6491], ["O", 0.1494, 0.664, 0.2449], ["Zn", 0.131, 0.9866, 0.6534], ["O", 0.821, 0.5593, 0.5705], ["Zn", 0.7252, 0.5233, 0.758], ["O", 0.1381, 0.6625, 0.8681], ["O", 0.6471, 0.6077, 0.4815], ["Zn", 0.0646, 0.0027, 0.8012], ["Zn", 0.8588, 0.6132, 0.644], ["O", 0.6904, 0.2654, 0.9013], ["O", 0.387, 0.8358, 0.7655], ["O", 0.2165, 0.8835, 0.681], ["Zn", 0.4861, 0.1452, 0.898], ["Zn", 0.7562, 0.6874, 0.5436], ["O", 0.4673, 0.5045, 0.6676], ["O", 0.5774, 0.6687, 0.5773], ["O", 0.2454, 0.4282, 0.2185], ["O", 0.5983, 0.7971, 0.7052], ["O", 0.0323, 0.6126, 0.6533], ["Ti", 0.5554, 0.6443, 0.3329], ["O", 0.438, 0.642, 0.392], ["O", 0.8962, 0.9234, 0.4335], ["O", 0.5414, 0.9973, 0.4041], ["Zn", 0.2439, 0.8842, 0.8551], ["Zn", 0.2717, 0.4593, 0.6562], ["O", 0.9005, 0.9486, 0.8509], ["O", 0.9807, 0.0949, 0.2513], ["Zn", 0.0436, 0.6246, 0.4175], ["Zn", 0.8058, 0.9907, 0.3009], ["Zn", 0.4406, 0.0499, 0.5838], ["O", 0.9509, 0.1035, 0.3496], ["Zn", 0.8624, 0.9364, 0.6123], ["Zn", 0.3929, 0.0544, 0.7009], ["O", 0.1065, 0.338, 0.4268], ["O", 0.3195, 0.4784, 0.4944], ["Zn", 0.8347, 0.2978, 0.7784], ["O", 0.8282, 0.5575, 0.2925], ["Zn", 0.9851, 0.5287, 0.5531], ["O", 0.4695, 0.3241, 0.5511], ["Zn", 0.7816, 0.1703, 0.5716], ["Zn", 0.0372, 0.4764, 0.7021], ["O", 0.8407, 0.2848, 0.3823], ["O", 0.7047, 0.1009, 0.8048], ["O", 0.6712, 0.0529, 0.2915], ["O", 0.1805, 0.0998, 0.396], ["Ti", 0.5098, 0.3824, 0.6929], ["O", 0.4541, 0.8082, 0.2074], ["O", 0.9158, 0.3498, 0.2472], ["Zn", 0.0614, 0.3081, 0.2463], ["O", 0.0584, 0.8854, 0.3312], ["Zn", 0.2307, 0.2778, 0.4579], ["Zn", 0.9661, 0.6368, 0.8216], ["Zn", 0.4526, 0.1963, 0.4888], ["Zn", 0.6953, 0.4308, 0.8705], ["Zn", 0.7071, 0.2543, 0.6683], ["Zn", 0.4091, 0.684, 0.7366], ["Zn", 0.8295, 0.3108, 0.4583], ["Zn", 0.3134, 0.223, 0.5993], ["O", 0.8225, 0.7681, 0.6591], ["O", 0.5761, 0.0789, 0.705], ["O", 0.5147, 0.4969, 0.2909], ["O", 0.1036, 0.849, 0.8034], ["O", 0.4859, 0.3189, 0.8719], ["Zn", 0.8689, 0.722, 0.3281], ["Zn", 0.5853, 0.9405, 0.6646], ["O", 0.667, 0.3279, 0.4781], ["O", 0.0313, 0.081, 0.6438], ["O", 0.135, 0.9019, 0.4736], ["Ti", 0.0038, 0.2785, 0.3694], ["Zn", 0.0978, 0.9836, 0.5335], ["O", 0.7947, 0.4388, 0.8041], ["O", 0.2408, 0.7083, 0.4456], ["Zn", 0.6125, 0.4438, 0.4381], ["Zn", 0.4143, 0.2552, 0.8026], ["O", 0.9351, 0.0331, 0.7506], ["Ti", 0.0538, 0.918, 0.4142], ["Zn", 0.0852, 0.2872, 0.5594], ["Zn", 0.4171, 0.1262, 0.2805], ["O", 0.5482, 0.2451, 0.3407], ["Zn", 0.3338, 0.3696, 0.265], ["Zn", 0.4285, 0.571, 0.8493], ["Zn", 0.772, 0.723, 0.4288], ["Zn", 0.796, 0.849, 0.7266], ["O", 0.175, 0.7041, 0.5635], ["Zn", 0.6668, 0.3738, 0.5537], ["O", 0.1094, 0.6212, 0.3467], ["O", 0.4441, 0.9756, 0.8599], ["Ti", 0.5123, 0.0082, 0.7923], ["O", 0.7281, 0.7944, 0.316], ["O", 0.0699, 0.5917, 0.7649], ["Zn", 0.8905, 0.031, 0.4912], ["Zn", 0.7305, 0.2169, 0.2484], ["Zn", 0.4884, 0.6365, 0.4653], ["O", 0.2579, 0.0577, 0.8954], ["O", 0.2728, 0.4232, 0.8889], ["Zn", 0.4204, 0.8076, 0.4128], ["O", 0.5692, 0.2311, 0.2321], ["Zn", 0.1794, 0.3309, 0.7768], ["O", 0.1389, 0.3621, 0.7082], ["Zn", 0.5459, 0.8297, 0.5641], ["O", 0.6052, 0.7066, 0.8655], ["O", 0.9585, 0.3454, 0.5775], ["Zn", 0.1882, 0.7873, 0.7486], ["O", 0.4121, 0.2992, 0.4386], ["O", 0.2879, 0.6416, 0.6697], ["O", 0.4164, 0.0989, 0.7753], ["O", 0.9357, 0.7122, 0.4043], ["O", 0.6459, 0.5703, 0.3788], ["O", 0.2591, 0.3639, 0.5951], ["O", 0.2388, 0.0239, 0.5869], ["O", 0.5146, 0.4165, 0.7605], ["O", 0.7877, 0.1315, 0.4964], ["Zn", 0.1349, 0.5139, 0.8202], ["O", 0.2141, 0.1983, 0.811], ["O", 0.714, 0.9834, 0.6045], ["Zn", 0.4319, 0.4831, 0.5534], ["O", 0.3751, 0.2077, 0.6716], ["O", 0.8706, 0.2842, 0.7042], ["O", 0.702, 0.4423, 0.6833], ["Zn", 0.9785, 0.1757, 0.6959], ["O", 0.7798, 0.7119, 0.7777], ["Zn", 0.1754, 0.5135, 0.4721], ["Zn", 0.4882, 0.8859, 0.2777], ["Zn", 0.6467, 0.4327, 0.3145], ["Zn", 0.0998, 0.0769, 0.3168], ["H", 0.1207, 0.6861, 0.2129], ["H", 0.9829, 0.0543, 0.2188], ["H", 0.5324, 0.8044, 0.193], ["H", 0.5467, 0.2243, 0.1961], ["H", 0.2065, 0.0182, 0.9271], ["H", 0.1151, 0.6351, 0.9036], ["H", 0.7342, 0.2262, 0.8799], ["H", 0.2644, 0.4495, 0.9235]]}, "structure_after_r2scan": {"lattice_angstrom": [[11.0, 0.0, 0.0], [-5.5, 9.526, 0.0], [0.0, 0.0, 26.033]], "sites_fractional": [["Mo", 0.1303, 0.539, 0.0578], ["S", 0.8004, 0.2071, 0.9987], ["S", 0.7978, 0.206, 0.1187], ["Mo", 0.2983, 0.8733, 0.0571], ["S", 0.9638, 0.5392, 0.9978], ["S", 0.965, 0.54, 0.1184], ["Mo", 0.1329, 0.0406, 0.0581], ["S", 0.7983, 0.7064, 0.9981], ["S", 0.7996, 0.7078, 0.1185], ["Mo", 0.2982, 0.3745, 0.0593], ["S", 0.9665, 0.0403, 0.9978], ["S", 0.9661, 0.0394, 0.1181], ["Mo", 0.4651, 0.7073, 0.0583], ["S", 0.1313, 0.3724, 0.9985], ["S", 0.1296, 0.3727, 0.1183], ["Mo", 0.4662, 0.209, 0.0577], ["S", 0.1302, 0.8724, 0.9981], ["S", 0.1328, 0.873, 0.1178], ["Mo", 0.6325, 0.5414, 0.0588], ["S", 0.299, 0.2101, 0.9986], ["S", 0.2996, 0.2073, 0.1186], ["Mo", 0.7996, 0.8734, 0.0578], ["S", 0.4658, 0.541, 0.9994], ["S", 0.4653, 0.5415, 0.1192], ["Mo", 0.6325, 0.0406, 0.0577], ["S", 0.2981, 0.7056, 0.9976], ["S", 0.296, 0.7056, 0.1171], ["Mo", 0.7985, 0.3734, 0.0584], ["S", 0.4667, 0.0427, 0.9969], ["S", 0.4645, 0.04, 0.1164], ["Mo", 0.9648, 0.7062, 0.0581], ["S", 0.6335, 0.3766, 0.9985], ["S", 0.6322, 0.3744, 0.1184], ["Mo", 0.9651, 0.2059, 0.0584], ["S", 0.6323, 0.8733, 0.9978], ["S", 0.6341, 0.8744, 0.1172], ["Zn", 0.6004, 0.0463, 0.4762], ["O", 0.0036, 0.3231, 0.8162], ["O", 0.5291, 0.8453, 0.4916], ["Ti", 0.2253, 0.76, 0.6315], ["O", 0.3568, 0.9749, 0.3048], ["O", 0.4237, 0.7202, 0.2979], ["Zn", 0.1724, 0.8296, 0.3124], ["Zn", 0.6562, 0.1785, 0.3585], ["O", 0.0996, 0.1847, 0.5106], ["Zn", 0.3771, 0.2372, 0.3701], ["Zn", 0.3109, 0.665, 0.2308], ["O", 0.8957, 0.9123, 0.543], ["O", 0.6369, 0.2332, 0.5986], ["Zn", 0.2641, 0.6077, 0.3465], ["Zn", 0.9739, 0.5475, 0.2877], ["Ti", 0.7836, 0.7729, 0.8463], ["O", 0.2965, 0.2338, 0.2947], ["Zn", 0.2592, 0.8588, 0.5019], ["O", 0.8337, 0.6504, 0.8747], ["O", 0.9936, 0.5213, 0.4774], ["Zn", 0.2875, 0.2389, 0.8871], ["O", 0.1499, 0.4155, 0.3183], ["Zn", 0.8748, 0.1054, 0.8174], ["O", 0.3153, 0.5534, 0.7897], ["O", 0.4255, 0.8991, 0.6138], ["O", 0.4343, 0.0461, 0.5094], ["Zn", 0.6161, 0.7076, 0.6495], ["O", 0.1467, 0.7, 0.2458], ["Zn", 0.128, 0.0031, 0.6521], ["O", 0.8223, 0.582, 0.571], ["Zn", 0.7316, 0.5402, 0.7587], ["O", 0.1407, 0.6799, 0.8676], ["O", 0.6519, 0.6373, 0.4814], ["Zn", 0.0686, 0.0192, 0.7977], ["Zn", 0.8614, 0.6343, 0.6443], ["O", 0.7377, 0.3031, 0.9047], ["O", 0.3856, 0.8467, 0.7623], ["O", 0.2162, 0.9032, 0.6802], ["Zn", 0.5544, 0.1575, 0.8869], ["Zn", 0.7597, 0.7121, 0.5439], ["O", 0.4649, 0.5305, 0.6747], ["O", 0.5785, 0.6902, 0.5781], ["O", 0.2483, 0.4717, 0.2177], ["O", 0.6023, 0.819, 0.7058], ["O", 0.0339, 0.6324, 0.6534], ["Ti", 0.5591, 0.6779, 0.3328], ["O", 0.442, 0.6751, 0.3913], ["O", 0.8996, 0.9527, 0.4325], ["O", 0.5538, 0.0303, 0.4046], ["Zn", 0.2422, 0.9056, 0.8574], ["Zn", 0.2673, 0.4748, 0.6563], ["O", 0.9085, 0.9643, 0.8523], ["O", 0.9841, 0.1319, 0.2501], ["Zn", 0.0451, 0.6519, 0.4178], ["Zn", 0.8113, 0.0234, 0.3016], ["Zn", 0.4436, 0.0715, 0.5834], ["O", 0.9576, 0.1374, 0.3495], ["Zn", 0.8624, 0.9568, 0.6116], ["Zn", 0.3917, 0.0749, 0.698], ["O", 0.1128, 0.3686, 0.4252], ["O", 0.3235, 0.505, 0.4936], ["Zn", 0.8362, 0.3106, 0.779], ["O", 0.8276, 0.5915, 0.2899], ["Zn", 0.9872, 0.5534, 0.5531], ["O", 0.4722, 0.347, 0.5504], ["Zn", 0.7874, 0.1963, 0.5726], ["Zn", 0.0359, 0.4936, 0.7012], ["O", 0.8483, 0.3198, 0.3818], ["O", 0.7021, 0.1132, 0.805], ["O", 0.6754, 0.0823, 0.293], ["O", 0.1859, 0.1299, 0.3953], ["Ti", 0.5092, 0.4066, 0.6971], ["O", 0.4476, 0.8599, 0.209], ["O", 0.911, 0.3778, 0.2489], ["Zn", 0.0633, 0.3451, 0.245], ["O", 0.0603, 0.9189, 0.3306], ["Zn", 0.2341, 0.3027, 0.4554], ["Zn", 0.97, 0.6547, 0.8208], ["Zn", 0.4561, 0.2215, 0.4879], ["Zn", 0.7027, 0.4474, 0.8712], ["Zn", 0.7064, 0.275, 0.6691], ["Zn", 0.4088, 0.6945, 0.7341], ["Zn", 0.8353, 0.3383, 0.4584], ["Zn", 0.3187, 0.2465, 0.5995], ["O", 0.8233, 0.7876, 0.6589], ["O", 0.5749, 0.0968, 0.7064], ["O", 0.5146, 0.5296, 0.2913], ["O", 0.1048, 0.8645, 0.8022], ["O", 0.4983, 0.3008, 0.8741], ["Zn", 0.8729, 0.7565, 0.3263], ["Zn", 0.5873, 0.9603, 0.6647], ["O", 0.671, 0.3538, 0.4779], ["O", 0.0303, 0.0995, 0.6445], ["O", 0.1393, 0.9305, 0.4723], ["Ti", 0.0106, 0.3131, 0.3678], ["Zn", 0.103, 0.0112, 0.5327], ["O", 0.7965, 0.4525, 0.8047], ["O", 0.2445, 0.7365, 0.4445], ["Zn", 0.6157, 0.4726, 0.4395], ["Zn", 0.4197, 0.2653, 0.8036], ["O", 0.9368, 0.052, 0.7517], ["Ti", 0.0576, 0.9478, 0.413], ["Zn", 0.0915, 0.3153, 0.5573], ["Zn", 0.4167, 0.1569, 0.2789], ["O", 0.5548, 0.2776, 0.3367], ["Zn", 0.3269, 0.4092, 0.269], ["Zn", 0.4382, 0.574, 0.8429], ["Zn", 0.7773, 0.7522, 0.4282], ["Zn", 0.7997, 0.8681, 0.7261], ["O", 0.1762, 0.7297, 0.5631], ["Zn", 0.6693, 0.3961, 0.5538], ["O", 0.1087, 0.645, 0.3465], ["O", 0.4422, 0.9847, 0.8566], ["Ti", 0.5114, 0.02, 0.7857], ["O", 0.7332, 0.8265, 0.3158], ["O", 0.0691, 0.6083, 0.7639], ["Zn", 0.895, 0.0576, 0.4911], ["Zn", 0.7269, 0.2417, 0.2476], ["Zn", 0.492, 0.665, 0.4643], ["O", 0.1994, 0.0373, 0.898], ["O", 0.3136, 0.4261, 0.8916], ["Zn", 0.4248, 0.8424, 0.4131], ["O", 0.5483, 0.2018, 0.2216], ["Zn", 0.1771, 0.3412, 0.778], ["O", 0.1376, 0.3787, 0.7097], ["Zn", 0.5493, 0.8529, 0.564], ["O", 0.6086, 0.7169, 0.8643], ["O", 0.9648, 0.3717, 0.5784], ["Zn", 0.1878, 0.8044, 0.7471], ["O", 0.4176, 0.3255, 0.4373], ["O", 0.2875, 0.6589, 0.6682], ["O", 0.4085, 0.1062, 0.7733], ["O", 0.9404, 0.7419, 0.4027], ["O", 0.647, 0.5995, 0.3791], ["O", 0.2635, 0.3865, 0.5949], ["O", 0.241, 0.047, 0.5874], ["O", 0.5186, 0.4362, 0.766], ["O", 0.7945, 0.1602, 0.4973], ["Zn", 0.1378, 0.5341, 0.8181], ["O", 0.2202, 0.2125, 0.8108], ["O", 0.7163, 0.007, 0.605], ["Zn", 0.4343, 0.5061, 0.5519], ["O", 0.3792, 0.2343, 0.6727], ["O", 0.8691, 0.3012, 0.7047], ["O", 0.6995, 0.4631, 0.685], ["Zn", 0.9769, 0.1933, 0.696], ["O", 0.7848, 0.7297, 0.7771], ["Zn", 0.1808, 0.5421, 0.4713], ["Zn", 0.4878, 0.9215, 0.2832], ["Zn", 0.6506, 0.4706, 0.3177], ["Zn", 0.1061, 0.112, 0.3166], ["H", 0.1194, 0.7271, 0.2145], ["H", 0.9873, 0.0891, 0.2181], ["H", 0.5296, 0.862, 0.1948], ["H", 0.5094, 0.1182, 0.2005], ["H", 0.0989, 0.0004, 0.8971], ["H", 0.1172, 0.6493, 0.9028], ["H", 0.8125, 0.2955, 0.8884], ["H", 0.353, 0.4658, 0.9248]]}, "definitions": "The barrier for holes is the channel's valence edge less the insulator's, and that for electrons is the insulator's conduction edge less the channel's. By our own rule, the glass's valence edge passes over one filled level for every 20 anions, which in oxides usually puts it 0.2 to 0.7 eV under the highest, and with nitrogen can put it further. Its conduction edge passes over up to as many empty levels that are spread over fewer than ten atoms.", "run_times": ["r²SCAN and HSE06 on the channel in our DFT code, 2 runs (3 to 12 atoms): 8 to 30 s each on 16 vCPUs (AMD EPYC, Intel Xeon).", "melt, quench and vibrations of the glass with PET-MAD, 6 runs (134 atoms): 3,195 to 3,720 s each on 4 vCPUs (AMD EPYC).", "r²SCAN relaxation of the glass in our DFT code, 6 runs (134 atoms): 201 to 1,244 s each on 16 vCPUs (AMD EPYC).", "levels of the glass in our DFT code, once with HSE06 and twice with dielectric-dependent PBE0, 6 runs (134 atoms): 561 to 861 s each on 16 vCPUs (AMD EPYC).", "melt and quench of the film with PET-MAD, 16 runs (159 atoms): 2,853 to 3,255 s each on 4 vCPUs (AMD EPYC).", "relaxation of the sheet on the film with PET-MAD and D3, 16 runs (195 atoms): 641 to 997 s each on 4 vCPUs (AMD EPYC).", "r²SCAN+rVV10 relaxation of the stack in our DFT code, 16 runs (195 atoms): 71 to 270 s each on 16 vCPUs (AMD EPYC, Intel Xeon)."]}